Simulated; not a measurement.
{"formula": "FrPtIO6", "space_group": "P312", "property": "refractive index and optical absorption", "method": {"name": "r²SCAN by independent particles, moved to HSE06's gap, without excitons, local fields, phonons or spin–orbit coupling", "program": "dft", "known_error": "In our tests on 54 crystals with direct gaps over 1.2 eV, it missed the refractive index measured below the gap by 3% on average, while Abbe numbers were about a quarter too high, and absorption near the edge was often only half the measured."}, "notes": ["If p, d or f levels of Pt and I form a band edge, spin–orbit coupling mixes them, which can brighten a weak or forbidden transition, though not one that parity forbids, and can shrink the spread between polarisations.", "If this gap lies between the filled and the empty d levels of Pt, excitations within that shell can absorb light far below it.", "The onsets share the error of HSE06's gap. We have no test on such crystals, and in our tests on nine compounds of Pd, Pt or Ir without moments, none an oxide, fluoride or chloride, HSE06 missed the measured gap by 0.3 eV on average, either way.", "Coordinates of k are in the reciprocal axes of the conventional cell.", "The remaining notes are on the crystal's structure and ground state.", "Nearly all the compounds of Fr from which the hull is built are copies of like elements' compounds, so a missing competing phase is likelier than usual.", "In our tests on compounds of Rh, Ir, Pd, Pt or Au with oxygen or a halogen, the gap in r²SCAN was typically 30 to 50% narrower than HSE06's, which may itself be too wide.", "With spin–orbit coupling a gap in r²SCAN is usually too narrow, so it needn't be nearer the real one than the gap without."], "caution": "Some of these results are doubtful; see the notes after them.", "structure": {"cell": {"a": 5.195, "c": 7.032}, "sites": [["Fr", "1a", 0, 0, 0], ["Pt", "1d", "1/3", "2/3", 0.5], ["I", "1f", "2/3", "1/3", 0.5], ["O", "6l", 0.3765, 0.0144, 0.6522]], "relaxed_in": "r²SCAN", "starting_structure": "a guess, made by putting other elements into another crystal's structure, with its cell estimated from like compounds, by learned potentials and a fit to DFT's volumes"}, "values": {"refractive_index_at_long_wavelengths": 1.95, "electronic_permittivity": 3.81, "refractive_index_at_589_nm": 2.01, "refractive_index_at_589_nm_by_polarisation": {"across c": 2.08, "along c": 1.86}, "birefringence_at_long_wavelengths": 0.181, "birefringence_at_589_nm": 0.213, "abbe_number": 22, "onset_of_direct_absorption_at_1_per_μm_eV": 3.89, "onset_above_band_gap_eV": 0.1, "onset_of_direct_absorption_at_10_per_μm_eV": 4.31, "direct_absorption_at_589_nm_per_μm": 0, "efficiency_of_an_ideal_solar_cell_0.5_μm_thick_by_direct_absorption_percent": 0.1}, "ground_state": {"method": "r²SCAN", "program": "dft", "energy_above_hull_meV_per_atom": 3, "magnetic_order": "none"}, "notes_on_the_results": {"notes": ["Every transition is moved up by 1.27 eV, which makes the least direct gap 3.82 eV, as in HSE06. The band gap in HSE06 is 3.80 eV, and without phonons nothing is absorbed between the two.", "The transition across r²SCAN's least direct gap, at a point near k = (0.33, 0.33, 0.12), is weak: its Kane energy 2|p|²/m is 0.03 eV, as a mean over polarisations (0.00 across c and 0.09 along c). The first transition at that point whose mean Kane energy is 1 eV or more lies 1.67 eV higher.", "Some polarisation reaches 1 per μm at 3.83 eV, and at 3.93 eV all of them do, a spread of 0.10 eV. By axis, it is first reached at 3.93 eV across c and 3.83 eV along c.", "Up to 11 eV, the mean ε₂, smoothed by 0.1 eV, has peaks of 3.1 at 4.8 eV, 5.2 at 6.2 eV, 3.6 at 7.2 eV and 3.7 at 7.7 eV.", "Spin–orbit coupling, which is left out, narrows the least direct gap by 0.23 eV, and may move the onsets by as much."]}, "run_times": {"this_property": ["HSE06 single point with band energies (9 atoms, 81 k-points, bands at 5 k-points): 23 s on 16 vCPUs (AMD EPYC).", "r²SCAN single point with independent-particle optics, 2 runs (9 atoms, 144 k-points): 25 s (1 k-point for the optics, 22 empty bands) and 11 min (38 empty bands, k·p interpolation between the k-points) on 4 vCPUs (Intel Xeon).", "Together these used 52 vCPU-minutes."]}}